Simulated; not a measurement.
{"material": "amorphous SiO₂/largely crystalline HfO₂ with an oxide layer of 75% Ge and 25% Ca", "family": "dipole layers between amorphous silica and largely crystalline hafnia", "design": {"dopant": "Ge", "codopant": "Ca", "share": 25}, "added_cations_1e14_per_cm2": {"Ca": 1.81, "Ge": 5.44}, "method": "Learned potentials made this structure. NEP89 quenched the two films, and PET-MAD relaxed them, and then, with every mass set to 25 u, melted the middle of the stack at 5000 K, held it at 3200 K for 4.5 ps, cooled it to 1400 K in 9 ps and then to 100 K, and relaxed it. r²SCAN at 500 eV (PAW, Γ point, dipole correction) then relaxed it for up to 12 steps, towards 0.12 eV/Å. Atoms tagged 0 stayed where the potentials put them, and those tagged 2 moved as one body. The undoped stacks' and crystalline oxides' values were calculated beforehand in the DFT code, with the same PAW files. A threshold shift is the vacuum step of a blank, which is the same stack with a layer of HfO₂, less this stack's.", "check_against_measurements": "This method missed its check: for six elements, differences between mean shifts were 0.32 V off, where 0.25 was allowed and predicting no change gives 0.44. That supports a large change's direction, and not its size. The other quantities are unchecked. No measured shift was compared for Ca. No measured shift was compared for Ge.", "limits": "There is no silicon channel, gate metal or fixed charge, and the layer was put at the interface by hand. The potentials have no explicit long-range electrostatics. PET-MAD's energies favour large dipoles more than r²SCAN's do, so it probably exaggerates differences between layers. The slab's free faces can set its gap. The melt's height is fixed by an assumed volume for each oxide, which the added thickness mostly repeats.", "note": "This is one small glass. Its step scatters from glass to glass by 0.6 to 1.2 V, depending on the layer, so only the mean of many is a prediction. A state's shares are as the DFT code divides it among the atoms, and another division would give other shares.", "zero_of_the_shifts": "The blank only adds HfO₂ to HfO₂, which should shift nothing, yet its vacuum step lies 0.26 ± 0.05 V from that of the stack with no layer, for an unknown cause. So the zero of these shifts is unsure by about that much, and those from the blank were mostly more negative than the measured ones. This layer's mean shift is negative from the blank and positive from the stack with no layer, so the calculation doesn't show which way it moves a threshold.", "threshold_shift_of_all_cells_V": {"mean": -0.26, "standard_error": 0.087, "cells": 128, "mean_from_the_stack_with_no_layer": 0.005}, "r2SCAN": {"vacuum_step_hafnia_less_silica_eV": -1.198, "slab_gap_eV": 4.063, "highest_filled_state_shares": {"Si": 0.0, "O": 0.96, "Hf": 0.01, "Ge": 0.02, "Ca": 0.01}, "lowest_empty_state_shares": {"Si": 0.05, "O": 0.56, "Hf": 0.1, "Ge": 0.27, "Ca": 0.02}, "threshold_shift_V": -0.346, "largest_force_left_eV_per_angstrom": 0.109, "dopants": {"Ca": {"effective_coordination_number": 5.06, "oxygen_bond_angstrom": 2.327, "share_of_its_oxygens_on_Si": 0.09, "share_of_its_oxygens_on_Hf": 0.91}, "Ge": {"effective_coordination_number": 4.1, "oxygen_bond_angstrom": 1.777, "share_of_its_oxygens_on_Si": 0.17, "share_of_its_oxygens_on_Hf": 0.75}}, "Si_O_Si_bridges": 45, "oxygens_on_one_Si": 6, "O_O_bonds": 0}, "structure_from_the_learned_potentials": {"cell_angstrom": [10.5, 10.5, 29.0], "elements": "Si O Si Si Si O O O O Si O O Si O O O O O Si O O Si O O Si Si O Si O Si O O O O Si O O Si O Si O O O Si Si O Si Si Si O Si O O O Si O O O O O O O O Si O O O O O Si O O Hf O Hf O O O O O O Hf O O O Hf Hf O Hf O O Hf Hf Hf O O Hf O Hf O O Hf Hf Hf O Hf O O O Hf O O Hf Hf Hf O O O O O O Hf O O Hf O O O O O O O O O O Hf O O Hf Hf O O O O O Ge O Ge O O O Ge Ca O Ca O O Ge O Ge O O O O Ge O", "tags": "0000100111000100000111001101100111011011100001101100001110011011110010002212121222122121222221112111211221222211221221211221112222211111121111111111111111111111111111", "positions_angstrom": [[8.664, 9.329, 6.314], [10.185, 8.838, 6.253], [7.684, 6.596, 6.167], [7.259, 2.282, 8.593], [7.907, 8.326, 11.53], [2.057, 10.131, 6.235], [5.978, 1.662, 7.799], [2.531, 5.318, 11.326], [4.16, 7.055, 12.421], [2.801, 2.387, 9.144], [9.453, 3.037, 5.32], [3.985, 9.291, 7.71], [4.941, 5.082, 6.34], [9.985, 10.212, 10.006], [10.035, 4.465, 7.569], [1.264, 8.725, 8.299], [8.048, 9.364, 7.834], [1.68, 3.224, 8.366], [7.469, 8.053, 8.634], [9.312, 1.587, 11.902], [3.622, 7.391, 9.797], [2.228, 0.665, 11.525], [6.226, 5.941, 5.824], [8.746, 0.332, 5.704], [5.255, 4.366, 9.271], [3.812, 6.281, 11.021], [8.416, 2.32, 7.478], [8.782, 0.547, 10.788], [4.174, 3.179, 9.355], [5.539, 1.998, 6.253], [4.389, 0.881, 5.983], [0.15, 5.825, 12.351], [0.567, 7.883, 10.755], [7.838, 1.347, 9.763], [3.386, 0.126, 7.024], [2.279, 2.009, 10.621], [0.41, 4.741, 10.017], [2.026, 5.938, 6.188], [7.788, 9.944, 11.513], [5.497, 7.663, 13.11], [6.744, 3.708, 9.198], [6.88, 1.986, 5.331], [7.811, 8.13, 5.566], [4.512, 8.522, 9.011], [0.859, 4.606, 8.483], [1.102, 0.805, 12.659], [0.029, 1.993, 12.921], [1.22, 8.806, 6.677], [1.004, 4.741, 11.527], [5.051, 5.327, 10.557], [9.922, 4.499, 5.94], [8.8, 5.603, 5.545], [1.813, 5.718, 7.789], [5.887, 7.891, 8.493], [0.108, 7.422, 12.24], [0.708, 3.397, 12.388], [6.604, 7.509, 11.947], [4.932, 5.23, 7.944], [3.539, 5.602, 5.722], [2.03, 9.957, 10.471], [9.54, 9.821, 14.773], [0.9, 5.006, 5.424], [5.022, 9.606, 10.267], [0.778, 9.193, 9.808], [8.204, 7.881, 10.026], [9.082, 7.884, 12.503], [4.967, 3.49, 6.029], [1.839, 7.519, 5.935], [3.558, 0.392, 12.356], [8.409, 1.913, 5.907], [7.998, 6.759, 7.782], [3.024, 1.074, 8.268], [6.243, 5.246, 22.154], [7.354, 3.496, 21.863], [4.705, 0.056, 19.57], [10.076, 10.494, 21.666], [3.005, 1.823, 16.491], [7.685, 1.747, 23.677], [5.934, 1.789, 19.997], [4.876, 1.744, 23.629], [10.075, 3.489, 21.662], [3.578, 10.493, 23.253], [5.975, 6.984, 14.485], [2.106, 10.493, 21.861], [7.356, 10.498, 21.864], [5.808, 10.263, 15.852], [0.991, 1.743, 22.143], [5.427, 1.482, 14.957], [0.993, 8.743, 22.145], [2.434, 8.744, 23.675], [2.434, 1.746, 23.669], [8.831, 3.493, 23.251], [0.993, 5.242, 22.144], [10.135, 3.572, 19.376], [8.205, 0.491, 19.312], [5.997, 1.424, 12.11], [6.244, 8.748, 22.152], [3.378, 1.799, 19.212], [10.46, 6.998, 19.546], [3.46, 4.935, 19.203], [4.827, 10.496, 21.67], [7.556, 9.075, 18.456], [2.745, 8.524, 17.164], [8.83, 10.496, 23.252], [7.687, 5.244, 23.68], [4.296, 3.157, 15.896], [10.128, 1.744, 23.622], [4.877, 5.245, 23.628], [2.105, 6.993, 21.862], [6.24, 1.747, 22.153], [7.117, 8.817, 16.363], [3.04, 4.602, 16.314], [3.579, 6.992, 23.254], [3.576, 3.493, 23.253], [10.211, 10.376, 19.415], [10.074, 6.992, 21.662], [4.877, 8.743, 23.625], [6.946, 7.016, 18.089], [2.434, 5.243, 23.674], [8.917, 8.355, 19.647], [0.968, 0.579, 17.732], [8.833, 6.994, 23.253], [7.687, 8.75, 23.679], [7.725, 1.062, 16.275], [4.75, 3.452, 19.524], [0.704, 5.173, 20.126], [4.826, 6.994, 21.669], [10.129, 5.242, 23.619], [4.826, 3.494, 21.67], [2.106, 3.495, 21.857], [10.129, 8.739, 23.621], [0.873, 8.006, 13.528], [0.894, 8.81, 19.994], [1.101, 8.582, 16.126], [0.443, 1.758, 19.99], [7.307, 6.867, 15.948], [6.112, 5.13, 19.804], [7.355, 6.997, 21.869], [7.392, 1.898, 18.163], [9.728, 0.676, 16.207], [1.352, 6.689, 18.037], [9.41, 9.705, 17.581], [10.159, 2.057, 14.509], [4.098, 9.4, 16.061], [7.392, 3.317, 13.835], [5.139, 10.399, 11.864], [9.199, 5.622, 18.719], [2.601, 5.465, 17.754], [4.561, 3.564, 13.941], [3.418, 9.248, 18.914], [8.0, 3.56, 19.195], [5.929, 2.523, 13.519], [8.794, 3.669, 15.386], [5.468, 9.321, 13.314], [4.799, 7.058, 19.39], [9.387, 2.428, 17.517], [7.376, 4.951, 16.75], [10.364, 8.311, 14.956], [9.188, 7.008, 15.358], [2.056, 1.955, 17.963], [3.774, 6.854, 17.377], [6.042, 8.979, 19.946], [1.316, 3.561, 18.114], [5.511, 3.094, 17.645], [7.478, 5.245, 18.552], [5.906, 0.165, 17.878]]}, "structure_after_r2SCAN": {"cell_angstrom": [10.5, 10.5, 29.0], "elements": "Si O Si Si Si O O O O Si O O Si O O O O O Si O O Si O O Si Si O Si O Si O O O O Si O O Si O Si O O O Si Si O Si Si Si O Si O O O Si O O O O O O O O Si O O O O O Si O O Hf O Hf O O O O O O Hf O O O Hf Hf O Hf O O Hf Hf Hf O O Hf O Hf O O Hf Hf Hf O Hf O O O Hf O O Hf Hf Hf O O O O O O Hf O O Hf O O O O O O O O O O Hf O O Hf Hf O O O O O Ge O Ge O O O Ge Ca O Ca O O Ge O Ge O O O O Ge O", "tags": "0000100111000100000111001101100111011011100001101100001110011011110010002212121222122121222221112111211221222211221221211221112222211111121111111111111111111111111111", "positions_angstrom": [[8.664, 9.329, 6.314], [10.185, 8.838, 6.253], [7.684, 6.596, 6.167], [7.259, 2.282, 8.593], [7.908, 8.345, 11.484], [2.057, 10.131, 6.235], [5.978, 1.662, 7.799], [2.559, 5.346, 11.257], [4.097, 7.188, 12.324], [2.809, 2.388, 9.137], [9.453, 3.037, 5.32], [3.985, 9.291, 7.71], [4.941, 5.082, 6.34], [10.022, 10.221, 9.95], [10.035, 4.465, 7.569], [1.264, 8.725, 8.299], [8.048, 9.364, 7.834], [1.68, 3.224, 8.366], [7.469, 8.053, 8.634], [9.378, 1.668, 11.732], [3.6, 7.393, 9.738], [2.244, 0.628, 11.508], [6.226, 5.941, 5.824], [8.746, 0.332, 5.704], [5.261, 4.376, 9.273], [3.823, 6.316, 10.971], [8.416, 2.32, 7.478], [8.823, 0.551, 10.719], [4.168, 3.198, 9.369], [5.539, 1.998, 6.253], [4.389, 0.881, 5.983], [0.215, 5.831, 12.373], [0.499, 7.831, 10.666], [7.828, 1.293, 9.709], [3.386, 0.126, 7.024], [2.285, 1.954, 10.587], [0.396, 4.8, 10.0], [2.026, 5.938, 6.188], [7.868, 9.965, 11.511], [5.45, 7.779, 12.978], [6.748, 3.704, 9.206], [6.88, 1.986, 5.331], [7.811, 8.13, 5.566], [4.512, 8.522, 9.011], [0.859, 4.606, 8.483], [1.109, 0.816, 12.62], [0.074, 2.047, 12.763], [1.22, 8.806, 6.677], [1.046, 4.787, 11.48], [5.077, 5.366, 10.542], [9.922, 4.499, 5.94], [8.8, 5.603, 5.545], [1.813, 5.718, 7.789], [5.887, 7.891, 8.493], [0.08, 7.415, 12.168], [0.82, 3.415, 12.277], [6.538, 7.604, 11.806], [4.932, 5.23, 7.944], [3.539, 5.602, 5.722], [2.043, 9.874, 10.512], [9.384, 10.014, 14.385], [0.9, 5.006, 5.424], [5.024, 9.636, 10.213], [0.784, 9.172, 9.793], [8.25, 7.903, 9.995], [9.024, 7.766, 12.454], [4.967, 3.49, 6.029], [1.839, 7.519, 5.935], [3.586, 0.421, 12.337], [8.409, 1.913, 5.907], [7.998, 6.759, 7.782], [3.024, 1.074, 8.268], [6.178, 5.506, 21.712], [7.289, 3.756, 21.422], [4.634, 0.316, 19.135], [10.011, 10.754, 21.224], [2.904, 2.101, 16.03], [7.62, 2.007, 23.236], [5.858, 2.051, 19.552], [4.811, 2.003, 23.188], [10.01, 3.749, 21.22], [3.513, 10.753, 22.811], [5.907, 7.053, 14.316], [2.041, 10.753, 21.419], [7.291, 10.758, 21.422], [5.785, 10.462, 15.428], [0.926, 2.003, 21.701], [5.406, 1.725, 14.597], [0.928, 9.003, 21.704], [2.369, 9.004, 23.234], [2.368, 2.006, 23.227], [8.765, 3.753, 22.809], [0.928, 5.502, 21.702], [10.082, 3.834, 18.956], [8.138, 0.744, 18.879], [5.996, 1.541, 11.838], [6.178, 9.008, 21.71], [3.294, 2.057, 18.76], [10.399, 7.256, 19.099], [3.393, 5.185, 18.706], [4.762, 10.756, 21.228], [7.498, 9.325, 18.087], [2.685, 8.811, 16.766], [8.765, 10.756, 22.811], [7.622, 5.504, 23.238], [4.231, 3.408, 15.453], [10.063, 2.004, 23.18], [4.812, 5.505, 23.186], [2.04, 7.253, 21.42], [6.175, 2.007, 21.711], [7.047, 9.01, 16.028], [2.984, 4.872, 15.832], [3.514, 7.252, 22.812], [3.511, 3.753, 22.811], [10.147, 10.635, 19.021], [10.008, 7.252, 21.22], [4.812, 9.003, 23.184], [6.894, 7.22, 17.749], [2.368, 5.503, 23.232], [8.843, 8.598, 19.283], [0.881, 0.857, 17.352], [8.768, 7.254, 22.812], [7.622, 9.01, 23.237], [7.652, 1.209, 15.903], [4.647, 3.701, 19.092], [0.672, 5.443, 19.677], [4.76, 7.254, 21.227], [10.063, 5.502, 23.177], [4.76, 3.754, 21.228], [2.041, 3.755, 21.415], [10.064, 8.999, 23.18], [0.854, 8.154, 13.356], [0.839, 9.061, 19.544], [1.007, 9.099, 15.808], [0.385, 2.027, 19.574], [7.316, 7.065, 15.684], [6.036, 5.347, 19.396], [7.29, 7.257, 21.427], [7.299, 2.137, 17.731], [9.658, 0.858, 15.863], [1.258, 6.947, 17.521], [9.361, 9.878, 17.223], [10.161, 2.228, 14.309], [4.04, 9.675, 15.677], [7.458, 3.499, 13.47], [5.153, 10.508, 11.747], [9.13, 5.858, 18.35], [2.539, 5.745, 17.264], [4.612, 3.812, 13.508], [3.355, 9.49, 18.509], [7.952, 3.776, 18.806], [5.974, 2.738, 13.184], [8.873, 3.961, 15.024], [5.537, 9.443, 13.204], [4.742, 7.303, 18.953], [9.282, 2.668, 17.071], [7.359, 5.139, 16.395], [10.289, 8.575, 14.71], [9.229, 7.219, 15.195], [1.973, 2.231, 17.511], [3.708, 7.13, 16.938], [5.962, 9.235, 19.53], [1.219, 3.824, 17.644], [5.412, 3.353, 17.206], [7.419, 5.442, 18.189], [5.819, 0.415, 17.464]]}, "run_times": ["melt and quench of 2 cells with the learned potential PET-MAD, 64 runs (166 atoms): 2,285 to 4,811 s each on 4 vCPUs (AMD EPYC, Intel Xeon).", "r²SCAN relaxation, 128 runs (166 atoms): 95 to 694 s each on 16 vCPUs (AMD EPYC, Intel Xeon).", "HSE06 single point, 4 runs (166 atoms): 393 to 558 s each on 16 vCPUs (AMD EPYC)."]}